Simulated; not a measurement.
{"formula": "Rb4SnO4", "space_group": "P-1", "property": "electronic permittivity and Born charges", "method": {"name": "HSE06 perturbation theory, with the ions held, on the structure from r²SCAN", "program": "dft", "known_error": "In our tests of HSE06 on 19 crystals without moments, the electronic permittivity was typically 2% from the measured one, and at worst 35% too low."}, "notes": ["The indices and the reflectance, at normal incidence, hold well below the gap and above the vibrations, and the polarisability is by Clausius and Mossotti's relation. A single permittivity is a mean over directions, and the single index and the reflectance follow from the mean electronic permittivity. The principal indices are listed lowest first, and the birefringence is their spread.", "Tensors have x along a and y in the plane of a and b, and a Born tensor is that of the atom at its site's listed position, with a row for each direction of the field. An element's sites are numbered in the structure's order.", "The structure's stability wasn't tested in HSE06.", "The values leave out spin–orbit coupling.", "The remaining notes are on the crystal's structure and ground state.", "The gap in r²SCAN is typically 20 to 30% too narrow, by our tests."], "structure": {"cell": {"a": 6.787, "b": 6.816, "c": 10.127, "alpha": 71.57, "beta": 79.09, "gamma": 66.5}, "sites": [["Rb", "2i", 0.2139, 0.4658, 0.1217], ["Rb", "2i", 0.2371, 0.2633, 0.5318], ["Rb", "2i", 0.2572, 0.9114, 0.3374], ["Rb", "2i", 0.278, 0.0065, 0.9426], ["Sn", "2i", 0.2747, 0.6564, 0.7475], ["O", "2i", 0.039, 0.7999, 0.8745], ["O", "2i", 0.1266, 0.6632, 0.5957], ["O", "2i", 0.4497, 0.3529, 0.8505], ["O", "2i", 0.4613, 0.8348, 0.6881]], "relaxed_in": "r²SCAN", "starting_structure": "a measured one from the Crystallography Open Database"}, "values": {"electronic_permittivity": 2.7, "refractive_index": 1.64, "principal_refractive_indices": [1.635, 1.642, 1.657], "birefringence": 0.023, "reflectance_below_the_gap": 0.059, "electronic_polarisability_Å3_per_formula_unit": 17.6, "electronic_permittivity_tensor": [[2.73, -0.01, 0.03], [-0.01, 2.69, -0.02], [0.03, -0.02, 2.7]], "born_charges_e": [{"site": "Rb1", "mean": 1.18, "tensor": [[1.33, 0.05, 0.09], [0.03, 0.96, -0.11], [0.06, -0.11, 1.26]]}, {"site": "Rb2", "mean": 1.19, "tensor": [[1.14, -0.01, 0], [-0.04, 1.29, 0.01], [0.08, 0.07, 1.15]]}, {"site": "Rb3", "mean": 1.2, "tensor": [[1.15, -0.11, -0.03], [-0.08, 1.21, -0.01], [-0.06, -0.07, 1.25]]}, {"site": "Rb4", "mean": 1.21, "tensor": [[1.12, 0.05, -0.01], [0.09, 1.34, 0.12], [-0.04, 0.11, 1.17]]}, {"site": "Sn", "mean": 2.73, "tensor": [[2.81, 0.01, 0.07], [0, 2.67, -0.06], [0.08, -0.06, 2.7]]}, {"site": "O1", "mean": -1.9, "tensor": [[-1.88, 0.25, 0.15], [0.24, -1.88, -0.33], [0.18, -0.31, -1.93]]}, {"site": "O2", "mean": -1.87, "tensor": [[-1.91, -0.09, -0.38], [-0.13, -1.63, -0.13], [-0.45, -0.14, -2.07]]}, {"site": "O3", "mean": -1.87, "tensor": [[-1.62, 0.16, -0.13], [0.18, -2.24, 0.37], [-0.1, 0.31, -1.76]]}, {"site": "O4", "mean": -1.88, "tensor": [[-2.15, -0.31, 0.24], [-0.28, -1.72, 0.15], [0.25, 0.2, -1.76]]}]}, "ground_state": {"method": "r²SCAN", "program": "dft", "energy_above_hull_meV_per_atom": 0, "magnetic_order": "none"}, "run_times": {"this_property": ["HSE06 single point (18 atoms, 12 k-points): 19 s on 16 vCPUs (AMD EPYC).", "HSE06 DFPT permittivity and Born charges with their ground state (18 atoms, 12 k-points, further k-points of its own for the field's response): 1.7 min on 16 vCPUs (AMD EPYC).", "Together these used 33 vCPU-minutes."]}}